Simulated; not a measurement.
{"formula": "Ca5(BO3)3F", "space_group": "Cm", "property": "relaxed structure and ground state", "method": {"name": "HSEsol", "program": "dft", "in_general": "The crystal is relaxed with density functional theory in a plane-wave PAW code, using HSEsol, a hybrid of PBEsol with a quarter of exact exchange at short range, with spin. DFT starts from a learned potential's guess (PET-MAD or PET-OMat) where that lies near the starting structure, and from the starting structure too where the guess goes far. A few collinear magnetic orders are tried wherever a moment survives, and the relaxation keeps the starting symmetry unless such an order lowers it. All this is at 0 K, for perfectly ordered crystals, without zero-point energy, spin–orbit coupling, a Hubbard U or long-range dispersion forces. Here r²SCAN relaxes each crystal first and searches its magnetic orders. HSEsol then relaxes it again on a coarser k-mesh, and its energy is corrected to the usual mesh by the change that r²SCAN shows between the two. In HSE06, where we tested it, that leaves an error of about 2 meV per atom in an insulator, and up to 20 in a metal. Where both functionals give a crystal no moments and a gap of over 0.15 eV, and r²SCAN shows that the coarser mesh displaces its structure, that is corrected in the same way.", "caveats": ["HSEsol keeps HSE06's screening length, which HSE06's authors chose partly by its agreement with 13 solids' measured band gaps, and this crystal may have been among them."]}, "values": {"volume_Å3_per_atom": 12.3, "density_g_per_cm3": 2.97, "formation_energy_eV_per_atom": -3.162, "band_gap_eV": 5.99, "least_direct_gap_eV": 5.99, "magnetic_order": "none"}, "structure": {"cell": {"a": 8.067, "b": 15.931, "c": 3.506, "beta": 100.72}, "sites": [["Ca", "2a", 0, 0, 0], ["Ca", "4b", 0.1115, 0.3822, 0.2912], ["Ca", "4b", 0.2348, 0.1781, 0.6347], ["B", "2a", 0.3539, 0, 0.6745], ["B", "4b", 0.4186, 0.3038, 0.0475], ["O", "2a", 0.1816, 0, 0.5862], ["O", "4b", 0.0564, 0.1453, 0.0594], ["O", "4b", 0.263, 0.3269, 0.8447], ["O", "4b", 0.431, 0.2278, 0.2349], ["O", "4b", 0.4411, 0.0744, 0.7196], ["F", "2a", 0.7948, 0, 0.3919]], "relaxed_in": "HSEsol", "starting_structure": "a measured one from the Crystallography Open Database", "before_relaxation": {"space_group": "Cm", "cell": {"a": 8.129, "b": 16.051, "c": 3.539, "beta": 100.94}, "sites": [["Ca", "2a", 0, 0, 0], ["Ca", "4b", 0.1125, 0.3825, 0.2958], ["Ca", "4b", 0.2343, 0.1782, 0.6337], ["B", "2a", 0.3556, 0, 0.674], ["B", "4b", 0.42, 0.3043, 0.047], ["O", "2a", 0.1826, 0, 0.581], ["O", "4b", 0.0566, 0.1439, 0.055], ["O", "4b", 0.263, 0.3278, 0.843], ["O", "4b", 0.4359, 0.2293, 0.235], ["O", "4b", 0.444, 0.0737, 0.722], ["F", "2a", 0.7952, 0, 0.388]]}}, "measured": ["Measured at an unlisted temperature: a = 8.129 Å, b = 16.051 Å, c = 3.539 Å and β = 100.94° (Acta Crystallographica C 45, 1861, 1989; COD 2018872). The relaxed volume is 2.4% smaller. In the measured cell, the relaxed fractional coordinates put every atom within 0.04 Å of its measured place."], "notes_on_the_results": {"notes": ["Relaxed Ca₅(BO₃)₃F: space group Cm, 18 atoms in the primitive cell, 12.30 Å³ per atom, 2.97 g/cm³", "Neighbours: Ca1 has 4 O (1 at 2.25, 1 at 2.29 and 2 at 2.36 Å) and 2 F at 2.34 and 2.44 Å [CaO₄F₂ octahedron, angles 81 to 101°]. Ca2 has 5 O at 2.26 to 2.33 Å and 1 F at 2.37 Å [CaO₅F octahedron, angles 80 to 99°]. Ca3 has 8 O (6 at 2.31 to 2.51 and 2 at 2.87 to 2.99 Å). B1 and B2 have 3 O at 1.37 Å. O1 has 1 B at 1.37 Å and 4 Ca (1 at 2.25, 1 at 2.29 and 2 at 2.87 Å). O2, O3 and O5 have 1 B at 1.37 Å and 3 Ca at 2.27 to 2.48 Å. O4 has 1 B at 1.37 Å and 4 Ca (3 at 2.26 to 2.51 and 1 at 2.99 Å). F has 4 Ca (1 at 2.34, 2 at 2.37 and 1 at 2.44 Å). The shortest Ca–B distance is 2.74 Å and Ca–Ca 3.51 Å.", "Formation energy: −3.162 eV per atom, from fcc Ca (space group Fm-3m), α-rhombohedral B (space group R-3m), O₂ molecules and F₂ molecules.", "Magnetism: no moments.", "r²SCAN had relaxed the crystal to 12.56 Å³ per atom.", "Band gap (HSEsol): 5.99 eV, direct, at Γ. On this structure r²SCAN's gap is 4.99 eV, and direct."]}, "run_times": {"this_calculation": ["r²SCAN single point, 2 runs (18 atoms): 5 s (15 k-points) and 28 s (48 k-points, spin-polarised) on 4 vCPUs (AMD EPYC).", "r²SCAN single point, 2 runs (18 atoms, 192 k-points): 8 to 11 s each on 16 vCPUs (AMD EPYC).", "r²SCAN relaxation (18 atoms, 48 k-points, 5 steps): 12 s on 16 vCPUs (Intel Xeon).", "HSEsol relaxation (18 atoms, 15 k-points, 5 steps): 2.2 min on 16 vCPUs (Intel Xeon).", "r²SCAN single point with band energies (18 atoms, 48 k-points, bands at 94 k-points): 12 s on 16 vCPUs (AMD EPYC).", "r²SCAN single point with band energies (18 atoms, 48 k-points, bands at 15 k-points): 12 s on 4 vCPUs (AMD EPYC).", "HSEsol single point with band energies (18 atoms, 24 k-points, bands at 1 k-point): 49 s on 16 vCPUs (Intel Xeon).", "Together these used 63 vCPU-minutes."]}}